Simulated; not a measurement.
{"formula": "Bi3Al5O12", "space_group": "Ia-3d", "property": "point defect", "of": {"defect": "Bi vacancy"}, "method": {"name": "HSE06 supercell at one k-point, with the atoms held where r²SCAN left them after a search in PBEsol, and corrected for its size", "program": "VASP 6.6.1, with our DFT code for the band gap and the permittivities, and pydefect 0.10.1 for the correction", "known_error": "This sort of defect wasn't checked systematically, but donors' levels deeper than 0.1 eV were 0.3 eV from measured ones on average, and anion vacancies' 0.5 eV; it binds localised holes less deeply than our study in r²SCAN, by up to 2 eV in the widest gaps."}, "notes": ["At a charge of −1 or above, the vacancy's holes can bond the anions around it in many ways. So further starting structures brought those anions together, or moved one towards the empty site. The most promising new structures, if any, were also relaxed in r²SCAN, and count where it finds them clearly lower. A still lower one isn't ruled out.", "In such a compound of Bi, HSE06's gap may be too wide as well as too narrow, and the levels' depths err with it.", "The remaining notes are on the crystal's structure and ground state.", "With spin–orbit coupling a gap in r²SCAN is usually too narrow, so it needn't be nearer the real one than the gap without."], "caution": "Some of these results are doubtful; see the notes after them.", "structure": {"cell": {"a": 12.269}, "sites": [["Bi", "24c", 0.125, 0, 0.25], ["Al", "16a", 0, 0, 0], ["Al", "24d", 0.375, 0, 0.25], ["O", "96h", 0.0343, 0.0464, 0.6468]], "relaxed_in": "r²SCAN", "starting_structure": "a calculated one from the Alexandria database"}, "values": {"host_band_gap_eV": 4.36, "stable_charges": null, "transition_levels": [{"charges": "0/-1", "above_valence_band_eV": null, "below_conduction_band_eV": null}, {"charges": "-1/-2", "above_valence_band_eV": null, "below_conduction_band_eV": null}, {"charges": "-2/-3", "above_valence_band_eV": null, "below_conduction_band_eV": null}]}, "ground_state": {"method": "r²SCAN", "program": "our DFT code", "energy_above_hull_meV_per_atom": 59, "magnetic_order": "none"}, "notes_on_the_results": {"notes": ["Charges from +1 to −3 were calculated, in a supercell of 80 atoms whose images lie 10.6 Å apart. There, at one mean-value k-point, away from Γ, VASP relaxed 30 defect structures with PBEsol, and then, with r²SCAN, the best at each charge that the defect held. A relaxation stops, often at its first step in the second functional, once it is predicted to gain under 4 meV more in the first or 8 meV in the second, and that gain is counted. One that runs out of steps may have up to 50 meV left. The size correction (after Kumagai and Oba) uses a static permittivity of 35.", "VASP then ran HSE06 on two of the defect's structures and on the perfect cell, with the atoms held. Those are the states that were stable in r²SCAN or might become so, and the hybrid hasn't tested any other charge. The valence-band top is the perfect cell's highest level, moved by r²SCAN's step from its k-point to the true top, and the gap of 4.4 eV is HSE06's by our DFT code. These values leave out spin–orbit coupling, which narrows the ground state's gap by 0.53 eV.", "As the Fermi level rises through the gap, the defect's charge seems to go from 0 to −1, then −2, then −3. (0/−1) isn't settled: at a charge of 0, a further hole may well be held like the one before it, but this method can't show by how much. (−1/−2) isn't settled: at a charge of −1, a further hole may well be held like the one before it, but this method can't show by how much. (−2/−3) isn't settled: at a charge of −2, the study in r²SCAN, with self-interaction taken out, traps its hole, and the hybrid binds it less than that study does, and by under 0.6 eV if at all, on a structure from that study. It isn't known whether the defect can turn positive.", "Counting from the valence-band top, the study from r²SCAN's energies, in the same gap, has (0/−1) not settled; (−1/−2) not settled; (−2/−3) at 0.93 eV. That study's energy at a charge of −2 isn't plain r²SCAN's, whose self-interaction tends to spread a carrier. The trapped hole's energy is taken from its orbital, as calculated in the same structure without that carrier. Not all of that study's levels are settled.", "At a charge of −3, its 8 nearest O (at first 2.40 to 2.55 Å away) move about 0.1 Å outwards.", "With self-interaction taken out, the study in r²SCAN traps a hole 0.93 eV from the valence-band top, at a charge of −2. Methods can differ by half an eV or more on such a carrier, even on one structure.", "These further numbers aren't settled. A state at a charge of −2 isn't counted, since a carrier is bound less than in r²SCAN with its self-interaction taken out. If it is counted, then by HSE06's own states, at −2 and −3, (−2/−3) lies 0.52 eV above the valence-band top.", "The study in r²SCAN has these doubts, which the hybrid hasn't tested. With the Fermi level at the valence-band top, Al on Bi's site and a distant vacancy of Al together cost 0.5 eV less, so there this vacancy may turn into such a pair.", "The remaining notes are on the crystal's structure and ground state.", "The ground state's band edges weren't searched for again with spin–orbit coupling, so its gap with that may be too wide.", "Without spin–orbit coupling, a wide gap in r²SCAN of an oxide of Bi is typically within about 10% of the measured edge of absorption."]}, "run_times": {"this_property": ["Our DFT code, r²SCAN single point (80 atoms, 3×3×3 k-mesh): 10 s on 16 vCPUs (AMD EPYC).", "Our DFT code, HSE06 single point (80 atoms, 2×2×2 k-mesh): 2.2 min on 32 vCPUs (AMD EPYC).", "Our DFT code, r²SCAN single point with band energies (80 atoms, 3×3×3 k-mesh, bands at 4 k-points): 12 s on 16 vCPUs (AMD EPYC).", "Our DFT code, r²SCAN DFPT Γ-point phonons, permittivity and Born charges with their ground state (80 atoms, 3×3×3 k-mesh, further k-points of its own for the field's response): 4.6 min on 16 vCPUs (AMD EPYC).", "pydefect, finite-size charge corrections, 41 runs: 2 to 5 s each on 4 vCPUs, summing to 1.7 min.", "Its runs, timed or not, include those on the perfect crystal, and the semilocal search for the defect's structures."]}}